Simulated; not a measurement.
{"property": "how strain changes a point defect's energies", "host": "rock-salt TaC", "formula": "TaC", "defect": "Ti on a site of Ta", "symbol": "Ti_Ta", "method": "Plane-wave PAW DFT, in a supercell of 128 sites with 6×6×6 k-points, Methfessel–Paxton smearing of 0.2 eV and the defect's own symmetry, at 0 K and without vibrations, dispersion or spin–orbit coupling. It started on that site and was rattled and relaxed, and no other site was searched. PBEsol relaxed the atoms to 0.005 eV/Å without strain, and to 0.01 at each strain of the series. r²SCAN and RPBE each moved the atoms again, without strain. Each method has its own lattice and elastic constants, and its cutoff's middle is 390 eV in PBEsol, 450 eV in r²SCAN and 390 eV in RPBE. Each relaxed cell was searched for lower electronic states of that symmetry. A strained one starts from the unstrained structure and magnetic order, so another form may come lower under strain. Dipoles come from the stress less the perfect supercell's, averaged over the defect's own symmetry.", "known_error": "On about 4×4×4 k-points the main method (PBEsol, or RPBE in Fe, Co and Ni) missed 63 measured volumes of solutes and vacancies in elemental metals by just over 25% of their mean size on average, with every clear sign right, which narrowly fails a mark that was set beforehand. It was worst in iron and for both vacancies that were checked, whose contractions came out about twice the measured ones. No compound was checked. The series' departures from straight lines depend on the k-mesh, and are unsure.", "definitions": "Strain and stress are positive in tension. The conventional cell's a lies along x and its b in the plane of x and y, and tensors are listed as xx, yy, zz, yz, xz and xy. The elastic dipole is minus the formation energy's slope in the strain, with the atoms' chemical potentials fixed. The relaxation volume is that energy's slope in the pressure, where 1 Å³ is 6.24 meV/GPa. It's the crystal's change of volume at a fixed number of sites. An atom's listed neighbours are only its nearest, and may leave out bonds that are over about a tenth longer. Under biaxial strain the crystal is a film on the named plane with a free face, and under uniaxial stress a bar along the named direction with free sides, both by linear elasticity.", "notes": [], "host_crystal": {"space_group": "Fm-3m", "a_b_c_Å": {"PBEsol": [4.439, 4.439, 4.439], "r²SCAN": [4.462, 4.462, 4.462], "RPBE": [4.495, 4.495, 4.495]}, "volume_per_atom_Å3": {"PBEsol": 10.93, "r²SCAN": 11.1, "RPBE": 11.36}, "bulk_modulus_GPa": {"PBEsol": 341, "r²SCAN": 336, "RPBE": 310}, "elastic_constants_in_PBEsol_GPa": {"C11": 774, "C12": 125, "C44": 185}}, "structure_in_PBEsol": {"point_group_within_0.04_Å": "m-3m", "in_words": "One Ti has 6 C at 2.20 Å, and lies on a site of Ta, which in the perfect crystal has 6 neighbours at a mean 2.22 Å.", "nearest_atoms_Å": ["Ti 0.00 0.00 0.00", "C 2.20 0.00 0.00", "C 0.00 0.00 -2.20", "C 0.00 0.00 2.20", "C 0.00 -2.20 0.00", "C 0.00 2.20 0.00", "C -2.20 0.00 0.00"]}, "Bader_charges_and_volumes_in_PBEsol": "Ti +1.64 e and 8.2 Å³; the perfect host's C -1.86 e and 10.9 Å³; the perfect host's Ta +1.86 e and 10.9 Å³", "elastic_dipole_eV": {"PBEsol": [-3.9, -3.9, -3.9, 0.0, 0.0, 0.0], "r²SCAN": [-3.5, -3.5, -3.5, 0.0, 0.0, 0.0], "RPBE": [-3.4, -3.4, -3.4, 0.0, 0.0, 0.0]}, "relaxation_volume_Å3": {"PBEsol": -1.8, "r²SCAN": -1.7, "RPBE": -1.7}, "slopes_of_the_formation_energy": {"meV_per_%_of_biaxial_strain": {"(0 0 1)": {"PBEsol": 65, "r²SCAN": 58, "RPBE": 55}}, "meV_per_%_of_strain_under_uniaxial_stress": {"[1 0 0]": {"PBEsol": 28, "r²SCAN": 25, "RPBE": 24}}}, "agreement_of_the_methods": "Each of the defect's volumes and slopes has 3 methods. Of the 3 that aren't close to zero, they agree on every sign, and their range is a median 15% of the largest size.", "series_in_PBEsol": {"hydrostatic_pressure": {"volume_change_%": [-1.5, 0.0, 1.5], "pressure_GPa": [5.29, 0.0, -4.95], "defect": {"change_in_formation_energy_meV": [-61, 0, 55], "mean_distance_from_Ti_to_its_6_nearest_C_Å": [2.187, 2.2, 2.213]}}, "biaxial_strain_on_(0 0 1)": {"strain_%": [-2.0, -1.0, 0.0, 1.0, 2.0], "stress_GPa": [-19.39, -9.12, 0.0, 8.07, 15.18], "volume_change_per_unit_strain": 1.68, "defect": {"change_in_formation_energy_meV": [-169, -75, 0, 56, 98], "mean_distance_from_Ti_to_its_6_nearest_C_Å": [2.171, 2.186, 2.2, 2.215, 2.23]}}, "uniaxial_stress_along_[1 0 0]": {"strain_%": [-1.0, 0.0, 1.0], "stress_GPa": [-7.78, 0.0, 7.0], "volume_change_per_unit_strain": 0.72, "defect": {"change_in_formation_energy_meV": [-33, 0, 22], "mean_distance_from_Ti_to_its_6_nearest_C_Å": [2.194, 2.2, 2.207]}}}, "run_times": ["PBEsol relaxation, in the DFT code (128 atoms): 40 s on 32 vCPUs (AMD EPYC).", "PBEsol relaxation and search for lower states of the perfect supercell, in the DFT code (128 atoms): 142 s on 32 vCPUs (Intel Xeon).", "PBEsol relaxation and search for lower states, in the DFT code (128 atoms): 766 s on 32 vCPUs (Intel Xeon).", "PBEsol relaxations and searches for lower states under strain of the perfect supercell, in the DFT code, 3 runs (128 atoms): 517 to 1,836 s each on 32 vCPUs (AMD EPYC, Intel Xeon).", "PBEsol relaxations and searches for lower states under strain, in the DFT code, 3 runs (128 atoms): 1,670 to 2,314 s each on 32 vCPUs (AMD EPYC, Intel Xeon).", "r²SCAN relaxation and search for lower states of the perfect supercell, in the DFT code (128 atoms): 193 s on 32 vCPUs (AMD EPYC).", "r²SCAN relaxation and search for lower states, in the DFT code (128 atoms): 703 s on 32 vCPUs (AMD EPYC).", "RPBE relaxation and search for lower states of the perfect supercell, in the DFT code (128 atoms): 167 s on 32 vCPUs (Intel Xeon).", "RPBE relaxation and search for lower states, in the DFT code (128 atoms): 465 s on 32 vCPUs (Intel Xeon)."]}